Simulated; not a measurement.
{"formula": "Pd5TlAs", "space_group": "P4/mmm", "property": "phonon-limited electrical resistivity", "method": {"name": "Harmonic phonons and their coupling to the electrons by linear response in r²SCAN, without spin–orbit coupling, and then the Boltzmann equation, whose result our own script scales to the converged plasma energy", "program": "dft", "known_error": "In our tests it gave 0.35 to 1.6 times the measured resistivities of 37 compounds, and typically 0.85 times."}, "notes": ["The mesh of phonons stands for a supercell 12 Å wide. The electrons' smearing of 0.4 eV, with which the phonons were calculated, can hide a weak charge-density wave. For the sums over the Fermi surface, the phonons and their coupling were interpolated onto a much denser mesh.", "The resistivity that is given without an axis is the inverse of the conductivity's mean over directions, the mean free path is a mean too, and the plasma energy a root mean square.", "The mean free path isn't scaled to the converged plasma energy, and its convergence with the mesh for the Fermi surface wasn't checked. With an eighth of the points on the mesh for the Fermi surface, the resistivity comes out within 1%, and the wire's differs by under 1%. The full mesh's density of states is within 3% of the converged one. The phonons' own mesh wasn't refined. At q = (0.5, 0, 0), q = (0.5, 0, 0.5), q = (0.5, 0.5, 0) and q = (0.5, 0.5, 0.5) in the reciprocal axes of the cell that is given, where a distortion would double the primitive cell, the phonons are merely interpolated, so an instability there could be missed.", "Spin–orbit coupling is left out, which may matter with Tl.", "In our tests on 20 superconductors, λ in r²SCAN was typically 1.5 times the value inferred from experiment."], "values": {"resistivity_300K_microohm_cm": 15, "resistivity_by_axis_300K_microohm_cm": {"a": 17, "c": 12}, "resistivity_rise_300K_percent_per_K": 0.35, "resistivity_77K_microohm_cm": 2.7, "resistivity_of_8nm_wire_along_best_of_three_axes_300K_microohm_cm": 42, "current_weighted_mean_free_path_300K_nm": 26, "drude_lifetime_300K_fs": 33, "electronic_thermal_conductivity_by_wiedemann_franz_300K_W_per_m_K": 51, "plasma_energy_eV": 3.2, "plasma_energy_by_axis_eV": {"a": 3.0, "c": 3.5}, "root_mean_square_fermi_speed_1e6_m_per_s": 0.66, "states_of_both_spins_at_fermi_level_per_eV_per_atom": 0.15, "electron_phonon_coupling_lambda": 0.12, "transport_electron_phonon_coupling": 0.13, "phonon_energy_below_which_half_of_the_transport_coupling_lies_meV": 12, "phonon_energy_below_which_half_of_the_resistivity_at_77K_lies_meV": 11}, "structure": {"cell": {"a": 4.03, "c": 7.114}, "sites": [["Pd", "1a", 0, 0, 0], ["Pd", "4i", 0, 0.5, 0.2928], ["Tl", "1c", 0.5, 0.5, 0], ["As", "1b", 0, 0, 0.5]], "relaxed_in": "r²SCAN", "starting_structure": "a calculated one from the Materials Project"}, "ground_state": {"method": "r²SCAN", "program": "dft", "energy_above_hull_meV_per_atom": 0, "magnetic_order": "none"}, "notes_on_the_results": {"notes": ["In μΩ cm, the resistivity is 1207 times the transport coupling, λ_tr, over the square of the plasma energy in eV, times 0.97 for how fully 300 K excites the phonons, and times 0.99 for the rest: the current favours the states that scatter least, and the bands change within kT of the Fermi level. The rise with temperature and the value at 77 K are by Ziman's formula, which at 77 K lay 10 to 80% above the full Boltzmann equation in our tests.", "The wire is a square one along c, the best of three directions at right angles, whose walls scatter every electron diffusely. Wires in other directions may differ: in our two tests on cubic metals, they gave up to 7% more in NiAl, and about twice as much in ReO₃."]}, "run_times": {"this_property": ["r²SCAN single point, 2 runs (7 atoms): 5 s (72 k-points) and 9 s (720 k-points) on 4 vCPUs (Intel Xeon 6975P-C).", "r²SCAN relaxation (7 atoms, 384 k-points, 3 steps): 8 s on 4 vCPUs (Intel Xeon 6975P-C).", "r²SCAN DFPT electron–phonon coupling with its ground state, Boltzmann resistivity and Eliashberg equations (7 atoms, 486 k-points, 18-point q-mesh, 9,216-point fine k- and q-mesh): 6.2 min on 60 vCPUs (Intel Xeon).", "Together these used 6.3 vCPU-hours."]}}